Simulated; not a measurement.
{"material": "amorphous C₅₈H₃₀Si₁₂ at 1.740 g/cm³", "nominal_atomic_percent": {"C": 58.0, "H": 30.0, "Si": 12.0}, "how_its_cells_were_made": "Learned potentials (NEPs) cooled 6 melts of about 126 atoms (starting temperature 3800 K) at 8.3 K/ps, at the stated density. Of several coolings of each, the amorphous one of lowest energy was annealed by the learned potential PET-MAD. The amorphous ones were 1 from NEP89. VASP, in r²SCAN+rVV10 without spin, then relaxed each glass's atoms at 0 K. Springs hindered gas molecules from forming while it was hot. The density is an input. So fast a quench leaves far more dangling bonds than a real film has, and the composition may really crystallise or unmix.", "caution": "Some of these results are doubtful; see the notes after them.", "cell": "Number 1 of 1. One cell's values scatter about the glass's.", "atoms_in_the_cell": {"C": 73, "H": 38, "Si": 15}, "structure": {"method": "A learned potential's quench, last relaxed in r²SCAN+rVV10 by our DFT code.", "cubic_cell_side_angstrom": 10.845, "positions_angstrom": {"C": [[6.52, 7.54, 9.02], [2.36, 6.44, 7.0], [8.35, 1.06, 2.6], [0.7, 5.75, 0.51], [1.01, 3.13, 4.61], [6.34, 0.9, 9.05], [10.06, 4.78, 5.28], [1.64, 9.62, 9.47], [1.45, 1.68, 4.7], [7.68, 2.41, 2.17], [7.99, 8.0, 3.66], [3.3, 6.02, 5.93], [5.71, 0.17, 7.9], [9.34, 0.0, 5.98], [10.09, 1.03, 5.42], [8.91, 2.66, 6.79], [6.81, 5.51, 10.07], [6.22, 8.89, 9.08], [5.6, 9.62, 7.98], [7.29, 6.93, 6.67], [7.3, 2.18, 0.71], [6.2, 2.33, 4.22], [8.56, 6.89, 4.47], [5.18, 2.27, 6.5], [7.12, 3.23, 10.64], [1.14, 4.9, 10.15], [4.69, 0.06, 5.72], [6.75, 7.43, 0.69], [8.14, 6.27, 5.72], [5.9, 7.04, 2.98], [8.45, 4.01, 7.04], [6.45, 6.5, 1.78], [4.85, 4.22, 4.98], [4.89, 8.91, 7.0], [4.04, 4.83, 6.04], [5.21, 4.89, 3.76], [6.84, 4.57, 0.27], [4.42, 9.55, 5.87], [1.73, 8.22, 10.06], [4.0, 4.2, 7.29], [7.85, 0.06, 1.6], [7.72, 4.17, 8.28], [2.51, 10.7, 10.15], [7.07, 8.84, 0.65], [7.31, 0.77, 0.48], [6.62, 6.88, 10.27], [6.44, 5.07, 1.59], [3.15, 0.76, 1.65], [8.64, 8.68, 2.64], [7.16, 5.35, 8.69], [4.56, 2.97, 7.52], [0.26, 0.78, 4.37], [6.48, 8.26, 3.66], [3.53, 8.93, 4.84], [6.05, 4.28, 2.76], [8.45, 0.27, 7.0], [7.42, 1.84, 8.58], [7.83, 9.52, 1.66], [10.17, 7.64, 8.07], [6.66, 9.54, 10.29], [10.67, 3.43, 5.22], [5.28, 0.82, 6.72], [8.8, 5.01, 6.07], [7.47, 3.07, 9.2], [4.97, 6.3, 3.7], [6.56, 2.96, 3.05], [6.79, 0.09, 10.23], [9.7, 7.49, 9.52], [9.89, 2.36, 5.83], [8.24, 1.59, 7.44], [5.37, 2.91, 5.22], [6.94, 6.59, 7.97], [2.29, 10.62, 0.84]], "H": [[1.89, 7.49, 9.26], [3.58, 10.55, 9.95], [8.09, 0.75, 3.62], [9.51, 9.83, 5.65], [7.97, 10.29, 7.5], [0.13, 8.37, 7.96], [3.65, 9.44, 3.88], [2.03, 5.35, 9.69], [0.55, 10.57, 4.37], [9.36, 7.97, 7.42], [7.02, 7.94, 6.39], [9.0, 8.29, 9.76], [3.17, 0.46, 2.7], [10.53, 6.69, 7.67], [4.39, 2.5, 8.48], [3.34, 6.19, 1.39], [8.42, 3.22, 2.17], [4.72, 7.85, 7.13], [2.49, 9.15, 5.13], [9.58, 10.37, 9.11], [6.64, 1.37, 4.46], [6.26, 9.22, 3.19], [1.74, 7.28, 6.69], [6.08, 8.29, 4.67], [1.91, 9.61, 8.4], [1.78, 1.47, 5.74], [1.69, 5.62, 7.31], [4.19, 0.68, 1.31], [2.9, 6.76, 7.9], [2.65, 9.62, 1.15], [0.37, 4.89, 9.37], [4.33, 0.56, 4.83], [3.45, 4.66, 8.1], [9.15, 6.56, 9.64], [5.57, 1.55, 9.49], [2.31, 1.49, 4.06], [2.61, 8.11, 10.71], [10.78, 5.45, 5.79]], "Si": [[1.52, 3.09, 10.54], [3.52, 7.09, 4.54], [0.37, 10.54, 1.12], [1.83, 3.97, 3.14], [2.8, 2.62, 1.56], [10.05, 5.11, 1.51], [0.18, 7.48, 0.01], [1.07, 7.34, 3.51], [1.74, 1.35, 9.05], [0.05, 10.73, 9.68], [0.2, 3.02, 1.67], [10.47, 8.53, 2.05], [10.29, 1.12, 2.64], [10.02, 5.98, 3.77], [1.95, 5.95, 1.89]]}}, "density": {"method": "It's an input.", "g_per_cm3": 1.74}, "pressure": {"method": "The static pressure at that density, in r²SCAN+rVV10 by our DFT code.", "known_error": "It was within 1.5 GPa of VASP's in 19 films. It depends on the quench, and isn't a prediction of a deposited film's stress.", "gpa": -0.2}, "thermal_conductivity": {"method": "Calculated by the harmonic theory of Allen and Feldman, in r²SCAN+rVV10 without spin, by our plane-wave PAW DFT code. That relaxed the cell's atoms again at its volume, to 0.003 eV/Å, and found its force constants by perturbation theory, at 500 eV and the k-point (¼, ¼, ¼). They were interpolated to 4×4×4 wavevectors. The long-ranged forces of the Born charges are left out in this cell, where the filled and empty levels at that k-point, which may be a defect's, lie within 0.5 eV, and the levels there are smeared by 0.05 eV. A mode's diffusivity sums its couplings to the others by the heat flux, and we gave that sum's delta function a Gaussian's standard deviation of 2.2 meV, which is four spacings of the lower half of the modes. The modes have Bose–Einstein statistics, and the structure is frozen at every temperature. Anharmonicity, the long free paths of sound waves, any electrons' heat and a film's interfaces are left out.", "known_error": "It failed its check, and can read far too low. For 17 films of silicon nitride, silicon and carbon at room temperature, it gave a median 0.7 of the measured value, and 0.4 to 1.0 for eight in ten. It told them apart no better than one constant does. Hydrogenated silicon came out at a third of the measured value, and a bulk diamond-like carbon at under a tenth. Three carbon films read 0.8 to 1.5 at room temperature, and 0.4 to 0.9 at 100 K.", "at_300_k_w_per_m_k": 0.757, "along_x_y_and_z_at_300_k_w_per_m_k": [0.222, 1.14, 0.911], "by_temperature_w_per_m_k": {"100 K": 0.277, "150 K": 0.426, "200 K": 0.556, "250 K": 0.666, "300 K": 0.757, "400 K": 0.895, "500 K": 0.989, "600 K": 1.05}}, "notes_on_the_results": {"caution": ["Some or all of this glass's cells have partly unmixed, into domains about as wide as a cell. So the values can depend on the cell's size, and needn't be a uniform glass's."], "remarks": ["5 of the 6 melts ended with crystallites or stacked layers, and are left out."]}, "run_times": ["r²SCAN+rVV10 relaxation, perturbation theory and Allen–Feldman sums in our DFT code (126 atoms): 668 s on 16 vCPUs (AMD EPYC)."]}